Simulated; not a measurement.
{"formula": "AgSbTe2", "space_group": "P4/mmm", "property": "orbital make-up of the electronic states", "method": {"name": "r²SCAN+rVV10, with Löwdin's projections of the states", "program": "our DFT code", "known_error": "In our tests on 61 crystals, our DFT code and VASP agreed within 0.05 eV on a centre and 1 point on a share nine times in ten, but another choice of orbitals often changes a share by 10 to 60% of itself, and typically moves a centre by 0.1 eV, or by 0.3 for an early metal's d and 0.7 for a metal's p."}, "notes": ["Our DFT code projects the states on free atoms' orbitals, made orthogonal by Löwdin's method, and our own script averages over energy, so counts and shares are approximate.", "A shell's centre is the mean energy of the middle 80% of its filled states, over all its element's atoms, and its marks are the means around their 10% and 90% points. Its count includes its share of the bonds, so a formally empty shell has one too.", "Energies are from the Fermi level, and states are counted down to −12 eV, or −17 for Sb 5s, Sb 5p, Te 5s and Te 5p. A shell may have gaps between its marks, so its centre is a mean and needn't be a level. Weight in a distant band can pull a mark far out, and the centre too.", "Densities of states are of both spins, and are converged to about 5%, except beside narrow peaks and in dips. Those at the Fermi level are averaged over about 0.1 eV, so beside a steep edge they take in its tail.", "The rest of the states lies in shells that aren't named, such as most elements' outer s, or in no orbital, as between the atoms. Most metals' empty p shells aren't projected on, so their neighbours' counts and shares take in part of that weight.", "These states are calculated without spin–orbit coupling, which would split Sb 5p and Te 5p."], "caution": "The crystal's structure or ground state is in some doubt; see the notes after the results.", "structure": {"cell": {"a": 4.294, "c": 6.012}, "sites": [["Ag", "1a", 0, 0, 0], ["Sb", "1d", 0.5, 0.5, 0.5], ["Te", "1b", 0, 0, 0.5], ["Te", "1c", 0.5, 0.5, 0]], "relaxed_in": "r²SCAN+rVV10", "starting_structure": "a calculated one from the Materials Project"}, "values": {"filled_shells": {"Ag 4d": {"electrons_per_atom": 9.9, "centre_eV": -4.12, "lower_mark_eV": -4.9, "upper_mark_eV": -3.0}, "Sb 5s": {"electrons_per_atom": 1.8, "centre_eV": -9.28, "lower_mark_eV": -12.8, "upper_mark_eV": -3.2}, "Sb 5p": {"electrons_per_atom": 2.9, "centre_eV": null, "lower_mark_eV": null, "upper_mark_eV": -0.7}, "Te 5s": {"electrons_per_atom": 1.9, "centre_eV": -11.4, "lower_mark_eV": -12.9, "upper_mark_eV": -6.5}, "Te 5p": {"electrons_per_atom": 4.4, "centre_eV": -3.02, "lower_mark_eV": -6.0, "upper_mark_eV": -0.7}}, "states_at_the_fermi_level_per_eV_per_atom": 0.35, "mean_states_per_eV_per_atom_in_ranges_from_the_fermi_level": {"−1.5 to 0 eV": 0.55, "−0.3 to 0 eV": 0.43, "0 to 0.3 eV": 0.31, "0 to 1.5 eV": 0.34}, "shares_at_the_fermi_level_percent": {"Te 5p": 46, "Sb 5p": 34, "Ag 4d": 8, "Te 5s": 4, "Sb 5s": 2, "the rest": 6}, "states_at_the_fermi_level_per_eV_per_atom_of_its_element": {"Ag 4d": 0.11, "Sb 5s": 0.029, "Sb 5p": 0.48, "Te 5s": 0.029, "Te 5p": 0.32}}, "ground_state": {"method": "r²SCAN+rVV10", "program": "our DFT code", "energy_above_hull_meV_per_atom": 67, "magnetic_order": "none"}, "notes_on_the_results": {"notes": ["Part of Sb 5p lies far down, among the s bands, which pull its lower mark down to −9.8 eV, and can pull its centre too, which comes out at −3.90 eV, so neither is given as a value.", "Within 1.5 eV of the Fermi level the density of states, per eV and atom and averaged over about 0.1 eV, is highest (0.66) at −1.40 eV. Within 1.5 eV of the Fermi level it is lowest (0.21) at +0.05 eV.", "The remaining notes are on the crystal's structure and ground state.", "Another structure of this formula, one from the Materials Project in space group R-3m, lies 57 meV per atom below the crystal."]}, "run_times": {"this_property": ["Our DFT code, r²SCAN+rVV10 single point with density of states (4 atoms, 384 k-points, 2,475-point k-mesh for the density of states): 18 s on 4 vCPUs (AMD EPYC)."]}}